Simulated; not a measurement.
{"step": "Rh(C2H5)Cl2* → RhCl2* + C2H5*", "face": "Rh(111)", "about": "Part of a network of reactions for the thermal atomic layer deposition of Rh on itself. The slab was cut from the crystal at rev-vdW-DF2's lattice (a = 3.811 Å), and is 6.6 Å thick, with its lowest 50% of atoms held. In rev-vdW-DF2's tests of this slab with Cl, CO and an adatom, a finer k-mesh than the energies' moved an energy of adsorption by up to 0.01 eV (0.6%), a wider cell (where the site was the same) by 0.04 eV (2.1%), and more held layers by 0.06 eV (3.0%), where the percentages are of those energies' mean size. The clean slab has no moment in rev-vdW-DF2, but r²SCAN+rVV10 has a magnetic state that is 3 meV an atom lower, which isn't used.", "method": "Plane-wave PAW DFT in our DFT code. rev-vdW-DF2 made the structures and vibrations, from starts that learned potentials proposed, and r²SCAN+rVV10, optB88-vdW and RPBE are single points on those structures. optB88-vdW is close kin to rev-vdW-DF2, so their agreement shows little, and RPBE has no dispersion, so it binds large fragments too weakly. A star marks what is adsorbed. Each fragment is alone in its cell on a clean face, where a film that grows is crowded and rough. Energies are electronic, with no zero-point energy unless they say so. The slab is Rh64, with its lowest 32 atoms held, in a cell of 1.01 nm² by 25 Å, with a dipole correction. Its k-mesh is 2×2 shifted for structures and 3×3 shifted for energies, which are extrapolated from a Gaussian smearing of 0.2 eV. Each energy had a search for lower electronic states. rev-vdW-DF2's also tested for a magnet, and the other methods have spin only where it found one. Wavenumbers are with the slab held still, so by the reduced mass the stretch of a bond to one of its atoms is too low, by up to about half where that atom is much the lighter. Reactants and products are each at their lowest found, and apart, from runs that aren't among those timed here. Atoms count as bonded within 1.22 times the sum of their covalent radii plus 0.1 Å, and hollows of different stacking aren't told apart.", "search": "The learned potential PET-MAD began 18 scans and 40 guesses with the bonds half made, and refined the lowest, which it also tried at 24 other places. Another learned potential climbed from 32 copies of the lowest tops. DFT tried 2 of the lowest paths, and a lower one may exist. Moves between sites and conformers are taken to be faster than the step. One calculator jumped between all these structures, which is the likely cause of any warning on its trajectory's energy.", "known_errors": ["Against 15 barriers of small molecules on Ru, Rh, Ir and NiAl, derived from measurements (three are those of functionals that match molecular beams, one of them RPBE), the mean absolute error was 0.41 eV (46% of the mean size) in rev-vdW-DF2, 0.50 (55%) in r²SCAN+rVV10, 0.35 (39%) in optB88-vdW and 0.16 (18%) in RPBE. On average rev-vdW-DF2 put the 7 from the gas 0.56 eV (77%) too low, the 5 splittings on the surface 0.29 eV (31%) too low and the 3 recombinations 0.28 eV (22%) too high. In rev-vdW-DF2, 29 differences between them of over 0.2 eV (0.87 on average) were 58% off, and 86% had the right sign. So rev-vdW-DF2 missed our pass mark (0.2 eV and 25%, with differences under 50% off and 85% right in sign). RPBE met it. Trends between faces are barely tested. No measured case had a halogen, a precursor or a large ligand, or was on Mo or a silicide.", "In all 26 whole reactions that were checked against tabulated enthalpies (of metal halides, carbonyls and RuO₄), all four methods put the way from the gaseous precursor to the film too far uphill, by a mean 1.6 to 1.9 eV a molecule (47% to 57% of the mean size). Their spread doesn't show this error, and how it's shared among the steps is unknown.", "A random 162 steps were searched again on PET-MAD alone, about three times as hard and from another seed. In rev-vdW-DF2 its top was over 0.1 eV lower (about 14% of a typical barrier) in 24, and that much higher in 11. Only 10 of the lower ones were converged saddles that lead to the products, and those were at most 0.5 eV lower.", "As a test of the program alone, VASP made r²SCAN+rVV10 single points on the same structures for 1099 steps of smaller fragments without spin. Its barriers differed from our DFT code's by a mean 0.004 eV (0.6% of their mean size), and by at most 0.03."], "outcome": "The top is a saddle that was converged on DFT's forces, with a negative curvature along its mode. DFT relaxations from its two sides gave the structures before and after it. Those could stop at 0.05 eV/Å, so either may be a shelf and no true minimum.", "top_above_the_reactants_eV": {"rev-vdW-DF2": 0.53, "r²SCAN+rVV10": 0.5, "optB88-vdW": 0.55, "RPBE": 0.75, "range": "0.25 eV, 43% of their mean size (0.05 eV without RPBE)"}, "reaction_energy_eV": {"rev-vdW-DF2": -0.04, "r²SCAN+rVV10": -0.04, "optB88-vdW": -0.06, "RPBE": -0.02, "range": "0.04 eV, of values near zero (0.02 eV without RPBE)", "signs": "too near zero to tell"}, "rates": {"about": "By transition-state theory, at kT/h over the highest in free energy of the top and the two sides, with no tunnelling, diffusion or count of equivalent paths. Where two fragments meet, a constant is per site, and is to be multiplied by both coverages. The adsorbate's atoms vibrate harmonically on a rigid slab, with imaginary modes and those under 50 cm⁻¹ raised to that, which understates the entropy of what is loosely bound.", "°C": [200, 300, 400], "forward": {"rev-vdW-DF2_zero_point_change_to_the_top_eV": -0.04, "rev-vdW-DF2_prefactor_over_the_top_at_300_°C_per_s": "1.6e+12", "log10_rate_constant_per_s": {"rev-vdW-DF2": [7.0, 7.9, 8.6], "r²SCAN+rVV10": [7.3, 8.2, 8.8], "optB88-vdW": [6.8, 7.7, 8.4], "RPBE": [4.7, 6.0, 6.9], "range": [2.6, 2.2, 1.9], "range_without_RPBE": [0.5, 0.5, 0.4]}}, "backward": {"rev-vdW-DF2_zero_point_change_to_the_top_eV": -0.04, "rev-vdW-DF2_prefactor_over_the_top_at_300_°C_per_s": "7.9e+11", "log10_rate_constant_per_s": {"rev-vdW-DF2": [6.2, 7.2, 7.9], "r²SCAN+rVV10": [6.6, 7.5, 8.1], "optB88-vdW": [5.7, 6.8, 7.6], "RPBE": [4.1, 5.4, 6.4], "range": [2.5, 2.1, 1.7], "range_without_RPBE": [0.9, 0.7, 0.5]}}}, "in_rev-vdW-DF2": {"apart": {"Rh(C2H5)Cl2*": "Rh to 3 Rh; Cl to 1 Rh; Cl to 3 Rh", "RhCl2*": "Rh to 3 Rh; Cl to 2 Rh; Cl to 1 Rh", "C2H5*": "C to 1 Rh"}, "along_the_path": {"before": {"eV_against_the_top_on_the_structures_mesh": -0.41, "parting_Rh1–C2_Å": 2.05, "bonded": "Rh to 3 Rh; Cl to 2 Rh; Cl to 1 Rh"}, "top": {"eV_against_the_top_on_the_structures_mesh": 0.0, "parting_Rh1–C2_Å": 2.46, "bonded": "Rh to 3 Rh; C to 1 Rh; Cl to 2 Rh; Cl to 1 Rh"}, "after": {"eV_against_the_top_on_the_structures_mesh": -0.3, "parting_Rh1–C2_Å": 3.17, "bonded": "Rh to 3 Rh; C to 2 Rh; H to 1 Rh; Cl to 2 Rh; Cl to 1 Rh"}}, "at_the_top": {"bonds_to_the_slab_Å": {"Rh1–Rh(s)": [2.41, 2.6, 2.93], "C2–Rh(s)": [2.15], "Cl9–Rh(s)": [2.48, 2.52], "Cl10–Rh(s)": [2.38]}, "own_bonds_Å": {"Rh1–C2": 2.46, "C2–C5": 1.52, "Rh1–Cl9": 2.37, "Rh1–Cl10": 2.36}, "bader_charge_e": -0.55, "bader_charges_e": {"Rh1": 0.35, "C2": -0.15, "C5": -0.0, "Cl9": -0.4, "Cl10": -0.41}, "work_function_eV": {"clean": 5.43, "with_it": 4.86}, "d_band_centre_of_the_bonded_atoms_when_clean_eV": -1.77, "largest_move_of_a_slab_atom_Å": 0.31, "wavenumbers_cm-1": "95i 51 60 82 99 112 139 164 175 206 221 229 246 266 388 548 833 916 991 1123 1140 1334 1360 1376 1433 2594 2630 2866 2906 3018", "structure_Å": "Rh1 0.00 0.00 2.09; C2 1.33 -2.06 2.32; H3 0.64 -1.65 3.12; H4 1.10 -3.14 2.37; C5 2.76 -1.75 2.71; H6 3.03 -2.26 3.65; H7 2.95 -0.68 2.83; H8 3.52 -2.17 1.99; Cl9 1.34 1.95 2.16; Cl10 -2.03 -1.16 2.41; Rh(s) 0.74 -1.70 0.28; Rh(s) -0.75 0.78 -0.06; Rh(s) 1.99 0.70 0.07; Rh(s) 0.64 3.08 0.06; Rh(s) -2.04 -1.63 0.08"}}, "run_times": ["a search for a fragment's poses with the learned potential PET-MAD (74 atoms): 536 s on 16 vCPUs (AMD EPYC).", "a search for a step's saddles with the learned potential PET-MAD (74 atoms): 1,128 s on 16 vCPUs (AMD EPYC).", "rev-vdW-DF2 search for a saddle and its ends in our DFT code, with the learned potential PET-MAD choosing the steps, 2 runs (74 atoms): 754 to 10,787 s each on 16 vCPUs (AMD EPYC, Intel Xeon).", "rev-vdW-DF2 relaxation of a slab in our DFT code (64 atoms): 27 s on 16 vCPUs (AMD EPYC).", "rev-vdW-DF2 single point on a slab in our DFT code, with a search for lower electronic states, 3 runs (64 to 74 atoms): 18 to 279 s each on 16 vCPUs (AMD EPYC).", "r²SCAN+rVV10 single point on a slab in our DFT code, with a search for lower electronic states, 2 runs (64 to 74 atoms): 101 to 166 s each on 16 vCPUs (AMD EPYC).", "optB88-vdW single point on a slab in our DFT code, with a search for lower electronic states, 2 runs (64 to 74 atoms): 40 to 59 s each on 16 vCPUs (AMD EPYC).", "RPBE single point on a slab in our DFT code, with a search for lower electronic states, 2 runs (64 to 74 atoms): 29 to 51 s each on 16 vCPUs (AMD EPYC).", "searches for saddles and their ends with a learned potential, and not DFT (74 atoms): 26 s on one shared H100.", "rev-vdW-DF2 force constants of an adsorbate by finite differences in our DFT code, 2 runs (74 atoms): 583 to 1,380 s each on 16 vCPUs (AMD EPYC, Intel Xeon)."]}